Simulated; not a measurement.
{"material": "amorphous Si₈₇Mg₁₃ oxynitride with 43% N", "nominal_atomic_percent": {"Mg": 5.12, "N": 26.06, "O": 34.55, "Si": 34.26}, "how_its_cells_were_made": "The learned potential PET-MAD-S 1.6 cooled 6 melts of about 100 atoms (starting temperature 3700 to 4400 K) at 81 to 97 K/ps, with its pressure corrected to DFT's, to 45% of their starting temperature, and then to 300 K in a few ps. VASP, in r²SCAN+rVV10 without spin, then relaxed each glass's atoms and volume at 0 K. Springs kept the hot anions from pairing. So fast a quench leaves more disorder than a real glass has, and the composition may really crystallise or unmix.", "cell": "Number 2 of 6. One cell's values scatter about the glass's.", "atoms_in_the_cell": {"Mg": 5, "N": 26, "O": 34, "Si": 34}, "structure": {"method": "A learned potential's quench, last relaxed in r²SCAN+rVV10 by our DFT code.", "cubic_cell_side_angstrom": 10.618, "positions_angstrom": {"Mg": [[3.42, 1.71, 9.91], [9.99, 5.31, 8.13], [1.74, 6.73, 3.42], [2.15, 0.6, 4.04], [10.11, 0.93, 2.35]], "N": [[2.94, 10.44, 10.31], [7.6, 6.29, 5.29], [8.74, 1.26, 0.99], [6.39, 7.36, 8.97], [8.66, 5.86, 9.61], [0.3, 7.88, 2.62], [3.98, 4.67, 2.09], [7.26, 2.45, 10.01], [6.88, 10.13, 10.19], [3.71, 4.65, 7.49], [0.02, 10.16, 4.13], [8.17, 4.06, 1.74], [10.52, 5.28, 1.14], [1.56, 0.76, 5.93], [4.56, 3.34, 10.18], [1.63, 4.66, 3.58], [4.76, 5.31, 4.91], [5.84, 8.64, 4.01], [3.64, 7.3, 3.19], [4.84, 8.88, 1.2], [10.32, 5.02, 6.05], [6.12, 5.48, 0.4], [2.14, 6.18, 5.69], [6.35, 5.95, 3.14], [9.9, 3.28, 10.11], [3.8, 10.37, 3.28]], "O": [[1.0, 1.38, 9.77], [6.88, 3.49, 4.92], [4.95, 0.97, 1.05], [10.54, 7.38, 7.6], [8.61, 8.82, 8.68], [10.31, 7.73, 0.03], [0.65, 9.53, 8.96], [5.95, 9.36, 7.73], [2.87, 2.13, 2.74], [1.88, 3.53, 0.9], [2.89, 2.14, 7.85], [1.56, 8.75, 6.13], [10.37, 2.84, 2.69], [6.48, 4.64, 8.55], [1.28, 4.72, 9.23], [5.38, 2.15, 3.25], [4.61, 2.41, 5.7], [2.24, 8.05, 0.66], [3.94, 8.33, 9.19], [0.53, 10.05, 0.92], [8.24, 6.77, 1.5], [6.78, 0.68, 4.82], [6.84, 10.39, 2.29], [8.22, 8.75, 3.84], [1.88, 3.39, 5.9], [9.91, 9.84, 6.76], [9.09, 0.84, 8.95], [4.51, 7.22, 6.8], [3.54, 5.75, 10.16], [0.16, 2.44, 7.63], [9.37, 5.34, 3.61], [9.99, 7.48, 4.99], [5.47, 2.35, 7.99], [2.24, 6.79, 8.15]], "Si": [[0.63, 4.18, 0.07], [10.06, 8.91, 8.07], [4.26, 1.2, 2.54], [4.54, 4.76, 0.43], [2.49, 3.78, 2.43], [4.39, 8.79, 2.94], [1.54, 2.11, 6.83], [1.22, 4.71, 5.25], [4.18, 2.96, 7.21], [8.47, 2.89, 0.54], [6.87, 9.99, 3.83], [6.98, 5.87, 9.51], [4.48, 5.87, 3.24], [5.93, 2.14, 4.76], [7.22, 5.48, 1.66], [10.26, 1.97, 9.09], [1.43, 7.29, 6.83], [9.34, 5.97, 5.1], [6.46, 5.05, 4.76], [5.06, 8.0, 8.09], [5.88, 10.2, 0.96], [9.78, 4.31, 2.44], [3.8, 5.85, 6.22], [7.04, 8.94, 8.92], [7.96, 0.86, 10.18], [0.57, 10.08, 5.78], [1.31, 10.45, 10.11], [5.98, 3.22, 9.27], [3.52, 8.9, 0.04], [0.71, 8.4, 1.11], [10.04, 8.61, 3.8], [7.02, 7.43, 4.06], [9.43, 6.42, 0.38], [2.77, 5.39, 8.8]]}}, "density": {"method": "The volume that VASP's r²SCAN+rVV10 gave after the learned potential's quench.", "known_error": "It was 4% from the measured density (root mean square) in 45 oxide glasses and dense films.", "g_per_cm3": 2.75}, "thermal_conductivity": {"method": "Calculated by the harmonic theory of Allen and Feldman, in r²SCAN+rVV10 without spin, by our plane-wave PAW DFT code. That relaxed the cell's atoms again at its volume, to 0.003 eV/Å, and found its force constants by perturbation theory, at 500 eV and Γ. They were interpolated to 4×4×4 wavevectors, with the long-ranged forces of the Born charges. A mode's diffusivity sums its couplings to the others by the heat flux, and we gave that sum's delta function a Gaussian's standard deviation of 1.7 meV, which is four spacings of the lower half of the modes. The modes have Bose–Einstein statistics, and the structure is frozen at every temperature. Anharmonicity, the long free paths of sound waves, any electrons' heat and a film's interfaces are left out.", "known_error": "It usually reads low, and it failed its check on films. For about 55 bulk oxide glasses at room temperature, it gave a median 0.8 of the measured value, and 0.65 to 1.1 for eight in ten. About a quarter of those were measured as diffusivities, which we multiplied by our own heat capacities. For 19 oxide and nitride films the median was 0.8 too, but that range was 0.5 to 1.6, and it predicted the changes between one laboratory's films no better than assuming none. In–Zn and In–Ga–Zn oxides read 0.45 to 0.75, and no oxide of Hf or Zr could be checked. Other temperatures are nearly unchecked, and the cold values can be much lower still, as Si₃N₄'s was at 100 K.", "at_300_k_w_per_m_k": 1.11, "along_x_y_and_z_at_300_k_w_per_m_k": [1.18, 1.21, 0.948], "by_temperature_w_per_m_k": {"100 K": 0.458, "150 K": 0.7, "200 K": 0.879, "250 K": 1.01, "300 K": 1.11, "400 K": 1.25, "500 K": 1.34, "600 K": 1.39}}, "dielectric_response": {"method": "Perturbation theory in r²SCAN+rVV10 by our DFT code, on a shifted 2×2×2 mesh, with the ions' part from the harmonic modes at Γ. One soft mode can dominate that part in a cell.", "known_error": "These weren't themselves checked against measurements. In 356 oxide cells both constants were a median 2% above those of a method in VASP, whose static constant erred by about 25% against measured oxides. That one was 1.6 to 1.8 times too high for five of nine films with much La or Zr, and only 0.4 to 0.6 of the four highest measured constants, those of Nb₂O₅, SrTa₂O₆, LaLuO₃ and a bismuth borate.", "electronic_dielectric_constant": 3.05, "static_dielectric_constant": 7.22, "mean_born_charges_e": {"Mg": 2.08, "N": -2.16, "O": -1.84, "Si": 3.18}}, "run_times": ["r²SCAN+rVV10 relaxation, perturbation theory with a field and Allen–Feldman sums in our DFT code (99 atoms): 330 s on 16 vCPUs (AMD EPYC)."]}